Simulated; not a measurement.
{"formula": "MgCo3Ru3P4", "space_group": "P-6m2", "property": "Bader charges", "method": {"name": "r²SCAN, with Bader's analysis of the density", "program": "our DFT code", "known_error": "In our tests on over 100 crystals, our DFT code's and VASP's mean charges of an element differed by 0.01 e in the median, and by about 0.3 e at most, in perchlorates, where our DFT code's match a calculation with all the electrons."}, "notes": ["Sites are numbered by element in the order of the structure's list, and are given only where an element's atoms differ by 0.05 e or more.", "A Bader charge is not an oxidation state: in a salt it's usually smaller, and in an alloy it also counts how the atoms share the space.", "Our own script averages the atoms' charges, and gives any maximum of the density on a bond between two like atoms of a non-metal or metalloid to those atoms.", "Electrons between the atoms, as in an electride, count as an atom's unless the density has a maximum there.", "The remaining notes are on the crystal's structure and ground state.", "r²SCAN puts the magnetic metals Cr, Fe and Co too low in energy beside many of their compounds, so one that has been made can seem unstable, most of all where that element is among its competing phases.", "r²SCAN can give a metal moments that are too large, or that the real one lacks, and can choose the wrong order."], "structure": {"cell": {"a": 6.953, "c": 3.264}, "sites": [["Mg", "1a", 0, 0, 0], ["Co", "3j", 0.5436, 0.4564, 0], ["Ru", "3k", 0.195, 0.805, 0.5], ["P", "1c", "1/3", "2/3", 0], ["P", "3k", 0.8095, 0.1905, 0.5]], "relaxed_in": "r²SCAN", "starting_structure": "a calculated one from the Open Quantum Materials Database"}, "values": {"mean_charges_e": {"Mg": 1.65, "Co": 0.3, "Ru": -0.28, "P": -0.43}, "charges_of_unlike_sites_e": {"P1": -0.27, "P2": -0.48}, "mean_basin_volumes_Å3": {"Mg": 5.4, "Co": 9.7, "Ru": 15.9, "P": 13.7}}, "ground_state": {"method": "r²SCAN", "program": "our DFT code", "energy_above_hull_meV_per_atom": 19, "magnetic_order": "antiferromagnetic"}, "run_times": {"this_property": ["Our DFT code, r²SCAN single point with Bader charges (22 atoms, 392 k-points, spin-polarised): 78 s on 16 vCPUs (AMD EPYC)."]}}